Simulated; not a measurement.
{"formula": "NiFe2(PO4)3", "space_group": "R-3c", "property": "relaxed structure and formation energy", "method": {"name": "r²SCAN+U (U = 2.4 eV on Ni and 2.5 eV on Fe)", "program": "dft", "known_error": "On oxides and halides with a U in our tests, it missed measured formation enthalpies by 0.03 eV per atom and volumes by 1% on average. Its competing phases and elements may have used any of our builds. Put on one zero, their energies agreed within 0.13 meV per atom in nine of ten, but about one magnetic run in fifty ended in another state."}, "notes": ["A learned potential took the relaxation's first steps, and DFT finished it. No distortion of lower symmetry was looked for, except any that an order of spins or orbitals brings, so the crystal may be unstable against one.", "The hull is built from a list of measured and predicted phases of these elements, in the same method. Most of those were relaxed by a learned potential and then loosely by DFT, which in a few left the potential's cell as it was.", "The energies of the metals with a U, and of O₂, F₂ and Cl₂, each have a shift that is fitted to measured formation enthalpies.", "The states at the Fermi level are averaged over about 0.1 eV.", "A label such as O1 counts that element's sites, in the structure's order.", "Through its 6 O, Ni shares faces with 2 Fe, and corners with 6 P. Through its 6 O, Fe shares a face with 1 Ni, and corners with 6 P. Through its 4 O, P shares corners with 2 Ni and 4 Fe.", "The formation energy is relative to Ni's fitted energy, Fe's fitted energy, black P (measured enthalpies usually start from red P or else from white P, which lies higher) and O₂'s fitted energy.", "r²SCAN+U can choose the wrong magnetic order, or give one to a crystal that really has none."], "caution": "Some of these results are doubtful; see the notes after them.", "structure": {"cell": {"a": 8.539, "c": 20.383}, "sites": [["Ni", "6b", 0, 0, 0], ["Fe", "12c", 0, 0, 0.144], ["P", "18e", 0.2966, 0, 0.25], ["O", "36f", 0.0092, 0.2014, 0.3116], ["O", "36f", 0.0148, 0.1802, 0.926]], "relaxed_in": "r²SCAN+U (U = 2.4 eV on Ni and 2.5 eV on Fe)", "before_relaxation": {"source": "a calculated one from the Materials Project", "space_group": "R-3c", "cell": {"a": 8.631, "c": 20.63}, "sites": [["Ni", "6b", 0, 0, 0], ["Fe", "12c", 0, 0, 0.1442], ["P", "18e", 0.2963, 0, 0.25], ["O", "36f", 0.0085, 0.2021, 0.3113], ["O", "36f", 0.0132, 0.1798, 0.9258]]}}, "values": {"formation_energy_eV_per_atom": -2.04, "energy_above_hull_meV_per_atom": 67, "band_gap_eV": 0.0, "states_at_fermi_level_per_eV_per_atom": 0.41, "unenhanced_sommerfeld_coefficient_mJ_per_K2_per_mol_of_atoms": 0.97, "density_g_per_cm3": 3.52, "volume_Å3_per_atom": 11.92, "magnetic_order": "ferromagnetic", "kind_of_order_is_decided_in_this_method": true, "net_moment_μB_per_formula_unit": 11.4, "dimensions_of_bonding": 3, "is_polar": false, "nearest_neighbours_Å": {"P–O": 1.52, "Fe–O": 1.91, "Ni–O": 2.11}, "neighbours": {"Ni": "6 O at 2.11 Å", "Fe": "6 O (3 at 1.91 and 3 at 2.05 Å) [FeO₆ octahedron, angles 77 to 99°]", "P": "4 O (2 at 1.52 and 2 at 1.55 Å)", "O1": "1 P at 1.52 Å and 1 Fe at 1.91 Å (P–O–Fe 152°)", "O2": "1 P at 1.55 Å, 1 Fe at 2.05 Å and 1 Ni at 2.11 Å"}, "shortest_distances_of_other_pairs_Å": {"Ni–Fe": 2.93}, "lowest_mixture_of_other_formulas": [{"formula": "FePO4", "space_group": "P-1", "share_of_atoms": 0.667, "formation_energy_eV_per_atom": -2.197, "structure_is_from": "the Materials Project"}, {"formula": "Ni2P2O7", "space_group": "P2_1/c", "share_of_atoms": 0.306, "formation_energy_eV_per_atom": -2.1, "structure_is_from": "the Materials Project"}, {"formula": "O2", "share_of_atoms": 0.028}], "energy_above_that_mixture_meV_per_atom": 67}, "notes_on_the_results": {"notes": ["The FePO₄ in the mixture lies 17 meV per atom below a measured form, which is in space group P3_121 (COD 1518115).", "No other structure of this formula was found to lie lower.", "Occupations of the d shells' natural orbitals, out of 1 for each spin, with U = 2.5 eV on Fe and 2.4 eV on Ni: Ni, majority 1.00 × 3, 0.99 × 2 and minority 1.00 × 2, 0.99, 0.11 × 2; Fe, majority 1.00, 0.99 × 2, 0.97 × 2 and minority 0.22 × 2, 0.11 × 2, 0.08.", "The electrons with a U may settle in several states, and this is the lowest that a search found in this cell.", "Its Fermi level lies about 0.2 eV below a gap of about 2.4 eV, with 2 holes between them for every 36 atoms.", "The crystal comes out as a metal with its U, which suits insulators: a U favours moments, and an order of charges or orbitals that would open a gap can be missed."]}, "run_times": {"relaxation_and_ground_state": ["The learned potential PET-OMat, first guess at the structure, which DFT may not use (36 atoms): 10 s on 4 vCPUs (AMD EPYC).", "r²SCAN+U single point, 5 runs (36 atoms, spin-polarised): from 19 s (16 k-points, light settings) to 37 s (3×3×3 k-mesh) on 4 vCPUs (AMD EPYC), summing to 2.1 min.", "r²SCAN+U single point, 18 runs (spin-polarised): from 11 s to 54 s (both of those: 36 atoms, 50 k-points, light settings) on 16 vCPUs (AMD EPYC), summing to 7.8 min.", "r²SCAN+U search for the lowest filling of the orbitals, 2 runs (36 atoms, 9 k-points, spin-polarised, light settings): 29 to 86 s each on 4 vCPUs (AMD EPYC).", "r²SCAN+U relaxation, 3 runs (36 atoms, spin-polarised): from 33 s (108 k-points, 5 steps) to 79 s (6×6×6 k-mesh, 2 steps) on 16 vCPUs (AMD EPYC), summing to 3.0 min.", "r²SCAN+U single point (36 atoms, 4×4×4 k-mesh, light settings): 60 s on 4 vCPUs (AMD EPYC).", "r²SCAN+U single point with band energies, 2 runs (36 atoms, 6×6×6 k-mesh, spin-polarised): 30 s (bands at 3 k-points) and 53 s (bands at 65 k-points) on 16 vCPUs (AMD EPYC).", "Together these used 3.6 vCPU-hours."]}}